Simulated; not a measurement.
{"kind": "a ferroelectric domain wall's energy and its barrier to moving", "material": "ZrO₂", "phase": "the polar orthorhombic phase (Pca2₁), with its long axis a, its polar and spacer layers of oxygen stacked along b, and its polar axis c. Its non-polar parent is taken as the cubic fluorite", "condition": "a bulk crystal strained across its polar axis, by 0% along a and −1.5% along b, with c relaxed, as in a film", "wall": "180° wall on (010), with the tetragonal pattern kept and the polar layers shifted by half a cell", "domains": "B is A under the operation (a,−b,−c) about a cation's site of the cubic fluorite. The tetragonal pattern is the oxygen columns' alternating shift along a.", "route": "As the wall moves, each oxygen stays within its own tetrahedron of cations.", "method": "Plane-wave PAW DFT at 0 K, with no applied field and no zero-point energy, in our DFT code, whose builds are named with the runs below. The main method is r²SCAN+rVV10, on whose forces the structures were relaxed. The periodic cell has 132 sites and two walls, and is 55 Å long. Its first two vectors are the single domain's, and its third was free, under that domain's own stress, so that the energies are enthalpies. The two domains were joined at a plane and relaxed, from 1 start. The learned potential PET-MAD then relaxed 15 shaken or shifted copies of one wall, and DFT tried 1 of the other forms that it found. The step is a climbing elastic band of 7 images, on which one wall moves by 4.98 Å to its next like place, everywhere at once. PET-MAD relaxed 6 starting paths, and DFT 1 of them, with steps that the potential proposed. For those starts and steps, a rough term for long-range electric fields was added to the potential. All that was done again in r²SCAN and PBEsol, each from its own relaxed crystal. The values in LDA and HSE06 are single points on the main method's structures, stretched to each one's own lattice, which tend to agree better than separate relaxations would. Our DFT code's energies are on a 4×4×1 k-mesh through Γ, where the relaxations had it shifted, at a cutoff of 540 eV (510 in HSE06). Its search for lower electronic states was on for each of those points, which were closed shells, without spin. A real wall moves far more easily, by small nuclei and with the help of heat.", "numerical_checks": "In a few early wurtzites and PbTiO₃, VASP's wall energies and barriers on the same structures lay within 3% of these. In 19 walls a search three times as wide changed no energy by over 0.1%, and lowered no barrier by over 3.4 mJ/m² (7%). In short cells of 17 wurtzites and PbTiO₃ the RPA's wall energies lay 3 to 14% over r²SCAN's, and its barriers within 9%. In AgI, CuI and CuBr its energies were 25 to 290% higher, and its barriers up to 41%. In nine fluorites its energies lay within 3%, but for the Pbca wall's, which were about 10 mJ/m² (35 to 71%) lower, and its barriers were up to 54% higher. In longer cells GaN's values moved by under 1%, and the energy and barrier of PbTiO₃'s 90° wall by 1.5 and 11%.", "series": ["The 180° wall on (010), with the tetragonal pattern kept and the polar layers shifted by half a cell, moving so that each oxygen stays within its own tetrahedron of cations, in bulk ZrO₂ that is strained across its polar axis, changing the strain along b"], "lab_check": "No measured wall energy, barrier or binding energy was found for HfO₂ or ZrO₂, so these values are unchecked. Of the first twelve 180° walls calculated in Hf₀.₅Zr₀.₅O₂, the main method's lowest is the one that is locally Pbca, which is the one that has been imaged (PMC8814215). That is a weak test, since earlier calculations agree. A preprint's line scans find more La at two of HfO₂'s walls than in the domains (arXiv:2603.15041), and our mark, set beforehand, was that La paired with a vacancy binds by over 0.05 eV at more than half of the walls. It does so at four of the six that were calculated, one of them by only 0.07 eV, and the other two give no binding, since the vacancy hops. That too is weak, as it tests only a sign, and our rule for telling a hop was settled after those runs.", "wall_energy_mJ_per_m2": {"r²SCAN+rVV10": 316.5, "r²SCAN": 293.8, "PBEsol": 299.8, "LDA": 317.3, "HSE06": 282.9}, "barrier_to_one_step_mJ_per_m2": {"r²SCAN+rVV10": 55.3, "r²SCAN": 58.2, "PBEsol": 57.1, "LDA": 42.7, "HSE06": 62.4}, "agreement": "The methods agree on the sign of the wall's energy, and span 11% of the largest value. The methods agree on the sign of the barrier, and span 32% of the largest value.", "frame": "The wall lies in the xy plane, with the domain A above it and B below, and a step moves it upwards, so that B grows. From the non-polar parent, A's cations are shifted against its anions towards +x, and B's towards −x, and at a 90° wall both towards +z as well. A row is a line of atoms along x.", "in_r²SCAN+rVV10": {"single_domain": {"lattice_Å": {"a": 5.271, "b": 4.984, "c": 5.109}, "tensile_stress_GPa": {"a": -1.7, "b": -5.1, "c": 0.0}, "change_of_polarisation_as_the_wall_passes_by_Berry_phases_µC_per_cm2": 113.4}, "expansion_across_the_wall_pm": 10, "offset_of_A's_cation_lattice_from_B's_along_x_and_y_pm": [-1, 0], "rows_across_the_wall": {"columns": "element, height above the wall (Å), shift along x (Å) from the middle of its four cations in the cubic parent", "rows": ["O -8.7 0.574", "O -8.7 0.581", "O -6.2 0.008", "O -6.2 0.008", "O -3.7 0.448", "O -3.7 0.505", "O -1.2 0.050", "O -1.2 -0.049", "O 1.2 -0.049", "O 1.2 0.049", "O 3.7 -0.448", "O 3.7 -0.506", "O 6.2 -0.008", "O 6.2 -0.008", "O 8.7 -0.576", "O 8.7 -0.583"]}, "bonds_and_charges": {"about": "An ion's neighbours are the counter-ions within 1.27 times the mean of its three shortest bonds.", "in_a_domain": {"Zr": {"ions_by_number_of_neighbours": {"7": 4}, "shortest_mean_longest_bond_Å": [2.024, 2.154, 2.238], "least_and_most_Bader_charge": [2.69, 2.69]}, "O": {"least_and_most_Bader_charge": [-1.35, -1.34]}}, "within_2.9_Å_of_the_wall": {"Zr": {"ions_by_number_of_neighbours": {"7": 4, "8": 2}, "shortest_mean_longest_bond_Å": [2.023, 2.189, 2.4], "least_and_most_Bader_charge": [2.69, 2.69]}, "O": {"least_and_most_Bader_charge": [-1.36, -1.34]}}, "the_same_at_the_top_of_the_step": {"Zr": {"ions_by_number_of_neighbours": {"8": 6}, "shortest_mean_longest_bond_Å": [2.049, 2.236, 2.567], "least_and_most_Bader_charge": [2.69, 2.7]}, "O": {"least_and_most_Bader_charge": [-1.36, -1.33]}}}, "step": {"wall's_area_in_the_cell_Å2": 26.9, "images'_energies_meV": [0, 29, 75, 93, 93, 93, 75, 29, 0], "share_of_the_step's_dipole_by_formal_charges": [0.0, 0.13, 0.26, 0.4, 0.5, 0.6, 0.74, 0.87, 1.0], "furthest_move": "O, by 0.74 Å", "order": "The cell's 4 moving rows go one after another.", "field_that_would_tilt_every_image_below_the_start_to_first_order_MV_per_cm": 3.0}}, "in_r²SCAN": {"lattice_Å": {"a": 5.286, "b": 4.996, "c": 5.123}, "tensile_stress_GPa": {"a": -1.6, "b": -5.1, "c": 0.0}, "change_of_polarisation_as_the_wall_passes_by_Berry_phases_µC_per_cm2": 109.1}, "in_PBEsol": {"lattice_Å": {"a": 5.256, "b": 4.974, "c": 5.097}, "tensile_stress_GPa": {"a": -1.7, "b": -4.9, "c": 0.0}, "change_of_polarisation_as_the_wall_passes_by_Berry_phases_µC_per_cm2": 114.6}, "band_edges": {"about": "On the k-mesh, with the potentials lined up in the middles of the domains.", "r²SCAN+rVV10": {"gap_of_a_single_domain_eV": 4.375, "gap_of_the_cell_with_walls_eV": 4.337, "shifts_of_its_valence_and_conduction_edges_eV": [0.06, 0.02]}, "HSE06": {"gap_of_a_single_domain_eV": 5.496, "gap_of_the_cell_with_walls_eV": 5.454, "shifts_of_its_valence_and_conduction_edges_eV": [0.06, 0.02]}}, "structure_in_r²SCAN+rVV10": {"about": "The atoms within 5.5 Å of the plane where the domains were joined, in Å.", "cell": [[5.109, 0.0, 0.0], [0.0, 5.271, 0.0], [0.0, 0.0, 55.031]], "atoms": ["Zr 0.005 0.152 -5.099", "Zr 2.560 2.483 -5.099", "O 1.763 0.760 -4.048", "O 4.317 1.874 -4.048", "O 1.820 3.378 -3.464", "O 4.375 4.528 -3.464", "Zr 0.069 2.756 -2.443", "Zr 2.624 -0.121 -2.443", "O 1.362 1.509 -1.303", "O 3.917 1.125 -1.303", "O 1.263 4.205 -1.195", "O 3.818 3.701 -1.195", "Zr 0.001 0.054 0.010", "Zr 2.556 2.581 0.010", "O 1.195 1.126 1.322", "O 3.750 1.509 1.322", "O 1.294 3.701 1.214", "O 3.848 4.205 1.214", "Zr -0.067 2.756 2.462", "Zr 2.488 -0.121 2.462", "O 0.795 1.875 4.067", "O 3.350 0.760 4.067", "O 0.737 4.528 3.483", "O 3.291 3.378 3.483", "Zr -0.002 0.152 5.118", "Zr 2.552 2.483 5.118"]}, "run_times": ["r²SCAN+rVV10 relaxation of the unit cell in our DFT code, with starts or steps proposed by the learned potential PET-MAD, and its Berry phases, 2 runs (12 atoms): 42 to 51 s each on 8 vCPUs (AMD EPYC).", "r²SCAN+rVV10 relaxations and elastic bands of a clean wall in our DFT code, with starts or steps proposed by the learned potential PET-MAD and a rough term for long-range fields (132 atoms): 5,111 s on 16 vCPUs (AMD EPYC 9755).", "r²SCAN+rVV10 single points in our DFT code, with a search for lower electronic states (132 atoms): 804 s on 16 vCPUs (Intel Xeon).", "LDA relaxation of the unit cell in our DFT code, with starts or steps proposed by the learned potential PET-MAD, and its Berry phases, 2 runs (12 atoms): 42 to 120 s each on 8 vCPUs (AMD EPYC, Intel Xeon).", "LDA single points in our DFT code, with a search for lower electronic states (132 atoms): 461 s on 16 vCPUs (Intel Xeon).", "HSE06 relaxation of the unit cell in our DFT code, with starts or steps proposed by the learned potential PET-MAD, 2 runs (12 atoms): 51 to 73 s each on 8 vCPUs (AMD EPYC).", "HSE06 single points in our DFT code, with a search for lower electronic states (132 atoms): 4,836 s on 32 vCPUs (Intel Xeon).", "r²SCAN relaxation of the unit cell in our DFT code, with starts or steps proposed by the learned potential PET-MAD, and its Berry phases, 2 runs (12 atoms): 49 to 427 s each on 8 vCPUs (AMD EPYC, Intel Xeon).", "r²SCAN relaxations and elastic bands of a clean wall in our DFT code, with starts or steps proposed by the learned potential PET-MAD and a rough term for long-range fields (132 atoms): 9,970 s on 16 vCPUs (Intel Xeon).", "r²SCAN single points in our DFT code, with a search for lower electronic states (132 atoms): 805 s on 16 vCPUs (Intel Xeon).", "PBEsol relaxation of the unit cell in our DFT code, with starts or steps proposed by the learned potential PET-MAD, and its Berry phases, 2 runs (12 atoms): 51 to 59 s each on 8 vCPUs (AMD EPYC).", "PBEsol relaxations and elastic bands of a clean wall in our DFT code, with starts or steps proposed by the learned potential PET-MAD and a rough term for long-range fields (132 atoms): 5,771 s on 16 vCPUs (Intel Xeon).", "PBEsol single points in our DFT code, with a search for lower electronic states (132 atoms): 293 s on 16 vCPUs (Intel Xeon)."]}